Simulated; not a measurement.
{"formula": "BaZnAl3", "space_group": "I4mm", "property": "relaxed structure and formation energy", "method": {"name": "r²SCAN", "program": "dft", "known_error": "On alloys and other crystals with few anions or none in our tests, it missed measured formation enthalpies by 0.05 eV per atom and volumes by 1.5% on average. Its competing phases and elements may have used any of our builds. Put on one zero, their energies agreed within 0.13 meV per atom in nine of ten, but about one magnetic run in fifty ended in another state."}, "notes": ["A learned potential took the relaxation's first steps, and DFT finished it. No distortion of lower symmetry was looked for, except any that an order of spins or orbitals brings, so the crystal may be unstable against one.", "The hull is built from a list of measured and predicted phases of these elements, in the same method. Most of those were relaxed by a learned potential and then loosely by DFT, which in a few left the potential's cell as it was.", "The states at the Fermi level are averaged over about 0.1 eV.", "A label such as Al1 counts that element's sites, in the structure's order.", "The formation energy is relative to bcc Ba, hcp Zn and fcc Al.", "Our list of phases has no other structure of this formula, so none was compared."], "values": {"formation_energy_eV_per_atom": -0.291, "energy_above_hull_meV_per_atom": 0, "cohesive_energy_eV_per_atom": 3.15, "band_gap_eV": 0.0, "states_at_fermi_level_per_eV_per_atom": 0.34, "unenhanced_sommerfeld_coefficient_mJ_per_K2_per_mol_of_atoms": 0.8, "density_g_per_cm3": 4.15, "volume_Å3_per_atom": 22.71, "magnetic_order": "none", "dimensions_of_bonding": 3, "is_polar": true, "nearest_neighbours_Å": {"Zn–Al": 2.67, "Ba–Al": 3.41}, "neighbours": {"Ba": "12 Al (4 at 3.41, 4 at 3.60 and 4 at 3.67 Å) and 4 Zn at 3.42 Å", "Zn": "5 Al (4 at 2.67 and 1 at 2.69 Å) and 4 Ba at 3.42 Å", "Al1": "1 Zn at 2.69 Å, 4 Al at 2.73 Å and 4 Ba at 3.41 Å", "Al2": "2 Zn at 2.67 Å, 6 Al (2 at 2.73 and 4 at 3.14 Å) and 4 Ba (2 at 3.60 and 2 at 3.67 Å) [distorted cuboctahedron]"}, "lowest_mixture_of_other_formulas": [{"formula": "BaAl4", "space_group": "I4/mmm", "share_of_atoms": 0.5, "formation_energy_eV_per_atom": -0.28, "structure_is_from": "the Materials Project"}, {"formula": "BaZn2Al2", "space_group": "I4/mmm", "share_of_atoms": 0.5, "formation_energy_eV_per_atom": -0.28, "structure_is_by_analogy": true}], "energy_above_that_mixture_meV_per_atom": -11}, "structure": {"cell": {"a": 4.443, "c": 11.504}, "sites": [["Ba", "2a", 0, 0, 0], ["Zn", "2a", 0, 0, 0.3819], ["Al", "2a", 0, 0, 0.6157], ["Al", "4b", 0, 0.5, 0.2535]], "relaxed_in": "r²SCAN", "before_relaxation": {"source": "a guess, made by putting other elements into another crystal's structure, and relaxing or resizing it with learned potentials", "space_group": "I4mm", "cell": {"a": 4.476, "c": 11.358}, "sites": [["Ba", "2a", 0, 0, 0], ["Zn", "2a", 0, 0, 0.3826], ["Al", "2a", 0, 0, 0.6195], ["Al", "4b", 0, 0.5, 0.2539]]}}, "notes_on_the_results": {"notes": ["The relaxed crystal is itself among the listed phases, one built by analogy with a form of BaZnIn₃.", "No moments survive from a start with parallel spins."]}, "run_times": {"relaxation_and_ground_state": ["The learned potential PET-MAD, first guess at the structure, which DFT may not use (5 atoms): 17 s on 4 vCPUs (Intel Xeon).", "r²SCAN single point, 4 runs (5 atoms): from 7 s (75 k-points, spin-polarised) to 11 s (864 k-points) on 4 vCPUs (AMD EPYC), summing to 33 s.", "r²SCAN relaxation (5 atoms, 400 k-points, 5 steps): 13 s on 4 vCPUs (AMD EPYC).", "r²SCAN single point with band energies (5 atoms, 400 k-points, bands at 184 k-points): 14 s on 4 vCPUs (AMD EPYC).", "Together these used 5.1 vCPU-minutes."]}}